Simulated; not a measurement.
{"material": "A free film of antipolar orthorhombic (Pbca) HfO2 with (100) faces, 6 layers of cations thick, in a 1×2 cell, at its crystal's own lattice, bare", "series": ["A free film of antipolar orthorhombic (Pbca) HfO2 with (100) faces, 6 layers of cations thick, at its crystal's own lattice, bare. What changes is the cell, in which a larger one allows more reconstructions.", "A free film of a compound in the phase antipolar orthorhombic (Pbca) with (100) faces, 6 layers of cations thick, in a 1×2 cell, at its crystal's own lattice, bare. What changes is the compound."], "method": "Plane-wave PAW DFT in VASP 6.6.1, with static nuclei and a 600 eV cutoff, on a neutral periodic film of Hf24O48 with 14 Å of vacuum and a dipole correction. It was cut from the crystal's r²SCAN+rVV10 structure (indexed on a cell of 9.976, 5.215 and 5.042 Å at 90.0°, 90.0° and 90.0°), with a face of 5.042 × 10.431 Å at 90.0°. Energies are on a 2×1 k-mesh that is shifted off Γ. Levels are on a 2×1 one with Γ, which can miss a band's edge, and so are HSE06's energies, as differences from r²SCAN+rVV10's. One-shot HSE06 is HSE06's energy and levels on r²SCAN+rVV10's orbitals, without self-consistency. There is no vibrational energy, substrate or electrode. The learned potential PET-MAD, with an electrostatic term of ours, relaxed 694 arrangements of a face on 2 cuts of the crystal, with the inside held, and then 55 whole films. It also relaxed 9 starts made from the forms that like films take at another thickness or strain, in a smaller cell or in a like compound. This film comes from such a start. With steps from PET-MAD, r²SCAN+rVV10 relaxed 13 structures, and this is the lowest that keeps the phase. The others ended +0.01, +0.12, +0.21, -0.24, +0.24, +0.26, +0.26, +0.30, +0.33, +0.40, -1.52 and -1.91 eV from it. No larger cell was searched, and no other phase unless this film or a like one fell into it. Every atom was free, with no symmetry. The other functionals' values are single points on that structure and on its crystal's. By our own marks, a film keeps its phase if at most a twentieth of its middle layers' bonds break, as few are new, and as vectors they lie within 0.35 Å of the crystal's on average. A bond that moves by over 1.2 Å counts as broken.", "known_errors": ["r²SCAN+rVV10's bare surface energies, as means over Wulff shapes, against 17 measured on oxides, nearly all by calorimetry on powders: 28% off on average (our mark is 25%), and 7 are too large in size; the changes between them are 79% off (mark 50%), and 37 of 49 go the right way. This missed our marks. The measurements disagree too: monoclinic ZrO2 has 3.45 J/m² by its heat of solution (Radha et al., 2009), and 1.93 by that of adsorbing water (Drazin and Castro, 2015).", "r²SCAN+rVV10's shifts of the outer atoms, against 18 from diffraction on TiO2, Al2O3, MgO and ZnO: 64% off on average (our mark is 40%), and 12 are too large in size; 16 of 18 have the right sign. This missed our marks.", "The crystals' ionisation energies in HSE06, one-shot or self-consistent, against 9 from photoemission on oxides and GaN: 7% off on average (our mark is 10%), and 3 are too large in size; the changes between them are 71% off (mark 50%), and 24 of 27 go the right way. This missed our marks.", "A search with twice the effort, from another seed, found a lower form, by over 0.02 J/m², in 0 of 40 bare films that keep their phase. The largest gain was 0.00 J/m², or 0% of their mean surface energy.", "The records give the forms so found, but a film with no such start may have missed as much.", "In PBEsol, Quantum ESPRESSO's energies for each area differ from VASP's by 1.1% on average, in 82 of our bare films.", "On average over the 348 of our bare HfO2 films that had both, one-shot HSE06 differs from self-consistent HSE06 by 0.3% in the energy for each area, +0.05 eV (+0.6%) in the ionisation energy and +0.13 eV (+2.5%) in the gap.", "Another code, our DFT code, with its own PAW files, puts the polar, antipolar and tetragonal crystals' r²SCAN+rVV10 energies over the monoclinic's within 2.1 meV per cation of VASP's, and within 3.5%."], "doubts": ["Some of these results are doubtful; see the notes after them."], "thickness_at_the_crystal's_density_nm": 1.5, "r²SCAN+rVV10_phase": "Of the 88 bonds that its middle has as cut, it has broken 3, and it has made 0 new. As vectors they lie 0.30 Å from the crystal's. The coordination there is 6.4. So it passes our marks. It is only metastable, as another film that was found lies 1.91 eV a cell (80 meV per cation) lower in r²SCAN+rVV10, at the same lattice. Of the 88 bonds that that one's middle has as cut, it has broken 17, and it has made 6 new. As vectors they lie 0.73 Å from the crystal's. The coordination there is 6.5. So it has left its phase, as it was cut. Of the compound's crystals that we calculated, each turned and strained to fit, the nearest to its middle is monoclinic (P2₁/c), with the atoms a root-mean-square 0.26 Å off, and the next is tetragonal (P4₂/nmc), at 0.37 Å. That is no close fit.", "energies": {"about": "The film's energy over that of its crystal, for the area of its two faces, so it's their mean.", "excess_energy_J_per_m2": {"r²SCAN+rVV10": 2.332, "r²SCAN": 2.024, "PBEsol": 1.9, "LDA": 2.198, "one-shot HSE06": 1.82, "HSE06": 1.812, "spread_as_percent_of_the_main_value": 22}, "the_compound's_usual_phase": "monoclinic (P2₁/c)", "the_film's_energy_over_that_phase's_crystal_meV_per_cation": {"r²SCAN+rVV10": 661.9, "r²SCAN": 597.9, "PBEsol": 561.9, "LDA": 630.1, "one-shot HSE06": 554.7, "HSE06": 553.5}, "its_own_crystal's_part_of_that_meV_per_cation": {"r²SCAN+rVV10": 24.0, "r²SCAN": 44.1, "PBEsol": 42.3, "LDA": 28.9, "one-shot HSE06": 56.9, "HSE06": 57.8}}, "r²SCAN+rVV10_stress": {"about": "The film's stress beyond its crystal's, as the mean of its two faces. It's positive where a face would shrink, and x is along the cell's first axis.", "excess_stress_N_per_m": {"xx": -1.99, "yy": 2.9, "xy": 0.27}}, "levels_eV": {"the_top's_vacuum_over_the_bottom's": {"r²SCAN+rVV10": -0.14, "r²SCAN": -0.14, "PBEsol": -0.14, "LDA": -0.14, "HSE06": -0.14}, "about_the_edges": "Against the vacuum beside each face. The film's own edges are its last filled and first empty levels, wherever in the film they lie. The crystal's edges are those of the bulk, placed by the mean potential at the middle layers' cations, so they leave out surface states and confinement.", "the_film's_own_edges": {"r²SCAN+rVV10": {"top": {"ionisation_energy": 8.17, "electron_affinity": 3.7}, "bottom": {"ionisation_energy": 8.32, "electron_affinity": 3.84}, "gap": 4.47}, "one-shot HSE06": {"top": {"ionisation_energy": 8.94, "electron_affinity": 3.28}, "bottom": {"ionisation_energy": 9.08, "electron_affinity": 3.42}, "gap": 5.66}, "HSE06": {"top": {"ionisation_energy": 8.94, "electron_affinity": 3.39}, "bottom": {"ionisation_energy": 9.09, "electron_affinity": 3.54}, "gap": 5.55}}, "the_crystal's_edges": {"r²SCAN+rVV10": {"top": {"ionisation_energy": 8.52, "electron_affinity": 3.6}, "bottom": {"ionisation_energy": 8.66, "electron_affinity": 3.74}, "gap": 4.92}, "one-shot HSE06": {"top": {"ionisation_energy": 9.28, "electron_affinity": 3.1}, "bottom": {"ionisation_energy": 9.42, "electron_affinity": 3.24}, "gap": 6.18}, "HSE06": {"top": {"ionisation_energy": 9.31, "electron_affinity": 3.23}, "bottom": {"ionisation_energy": 9.46, "electron_affinity": 3.37}, "gap": 6.09}}}, "r²SCAN+rVV10_structure": {"about": "Coordinations are Hoppe's effective ones, with their weighted bond lengths. An anion's charge is Bader's, with its hydrogens'. A face's anions are those down to 1.2 Å under its outer layer of cations.", "space_group_within_0.05_A": "P1", "its_cut_leaves_two_like_faces": true, "the_crystal": {"coordination": 6.9, "bond_A": 2.132, "bader_charge_e": 2.66, "anions": ["16 O on 3 cations at 2.10 Å, -1.32 e", "16 O on 4 cations at 2.17 Å, -1.34 e"]}, "layers_of_cations_from_the_top": {"coordination": [5.0, 6.6, 6.3, 6.5, 6.9, 5.1], "bond_A": [2.045, 2.133, 2.114, 2.123, 2.149, 2.047], "bader_charge_e": [2.58, 2.65, 2.66, 2.66, 2.66, 2.57]}, "spacings_between_them_A": [2.545, 2.488, 2.676, 2.439, 2.574], "their_changes_from_the_crystal's_percent": [-5.3, 8.2, -0.5, 6.1, -4.3], "each_face's_anions_and_any_foreign_ones_inside": {"top": ["4 O on 2 cations at 1.96 Å, -1.22 e", "2 O on 3 cations at 2.13 Å, -1.34 e", "1 O on 4 cations at 2.23 Å, -1.36 e"], "bottom": ["4 O on 2 cations at 1.96 Å, -1.22 e", "2 O on 3 cations at 2.10 Å, -1.33 e", "1 O on 4 cations at 2.22 Å, -1.37 e"]}, "cell_A": [[5.042, 0.0, 0.0], [0.0, 10.431, 0.0], [0.0, 0.0, 29.1]], "fractional_positions": {"O": "0.8772 0.8121 0.7600; 0.8527 0.0937 0.7542; 0.4416 0.5888 0.7530; 0.9945 0.3676 0.7499; 0.3663 0.8445 0.7002; 0.4948 0.3554 0.6879; 0.9441 0.6047 0.6841; 0.0460 0.1012 0.6723; 0.8795 0.8624 0.6702; 0.5486 0.1216 0.6674; 0.4489 0.6155 0.6603; 0.0024 0.3548 0.6601; 0.5107 0.8596 0.5988; 0.5009 0.3621 0.5943; 0.0111 0.6461 0.5937; 0.0201 0.8914 0.5873; 0.0175 0.1406 0.5845; 0.5160 0.1174 0.5788; 0.9758 0.4097 0.5786; 0.5403 0.6077 0.5738; 0.6243 0.9239 0.5136; 0.1196 0.3079 0.5097; 0.6040 0.4169 0.5076; 0.1089 0.8148 0.5074; 0.0985 0.5685 0.4898; 0.5983 0.6731 0.4884; 0.1240 0.0585 0.4876; 0.6223 0.1685 0.4861; 0.5734 0.8523 0.4240; 0.4983 0.3756 0.4212; 0.9987 0.3818 0.4169; 0.0045 0.1409 0.4119; 0.0002 0.6390 0.4111; 0.0509 0.8870 0.4057; 0.5076 0.1114 0.4020; 0.5127 0.6144 0.4000; 0.5103 0.8911 0.3381; 0.4200 0.3424 0.3358; 0.9213 0.1386 0.3314; 0.9279 0.3957 0.3284; 0.1233 0.6312 0.3282; 0.0104 0.8898 0.3133; 0.6237 0.6609 0.3056; 0.4024 0.1110 0.3013; 0.1199 0.4105 0.2456; 0.9260 0.1405 0.2439; 0.5349 0.8883 0.2430; 0.0898 0.6859 0.2400", "Hf": "0.0461 0.9494 0.7266; 0.6503 0.7118 0.7185; 0.2207 0.4788 0.7137; 0.8086 0.2395 0.7112; 0.2127 0.7648 0.6376; 0.2880 0.2309 0.6327; 0.7557 0.5078 0.6261; 0.7732 0.0166 0.6237; 0.7657 0.7572 0.5468; 0.7661 0.2657 0.5445; 0.2782 0.9825 0.5438; 0.2772 0.4862 0.5430; 0.2720 0.2300 0.4547; 0.7533 0.5200 0.4533; 0.7739 0.0062 0.4517; 0.2732 0.7400 0.4506; 0.7403 0.2713 0.3748; 0.2411 0.4825 0.3727; 0.7769 0.7605 0.3668; 0.2221 0.0216 0.3607; 0.1377 0.2565 0.2839; 0.3220 0.7791 0.2826; 0.7288 0.0141 0.2796; 0.9226 0.5529 0.2752"}}, "notes_on_the_results": {"doubts": ["Any faces with which it leaves its phase are passed over, so its faces needn't be those that it has at other thicknesses.", "It may be partway to the polar orthorhombic (Pca2₁) phase, whose crystal, turned and evenly strained, fits its middle better than its own does: the atoms are a root-mean-square 0.23 Å off, against 0.26.", "It lies on another cut of the crystal than the one that breaks the fewest bonds, on which it ended higher or left its phase. Like films may lie on either cut, and a difference between them can be mainly due to that.", "Though it passes our marks, it may lie between the polar and antipolar phases, so its energy and stress aren't counted as its faces' own.", "It isn't the lowest form, as in the face's smallest cell a film that we count as having left this phase lies 0.33 J/m² lower in r²SCAN+rVV10.", "No barrier towards the lower film was calculated, so this one may only rest on a shoulder on the way there."]}, "run_times": ["a crystal's r²SCAN+rVV10 relaxation in VASP, with steps from PET-MAD, 3 runs (12 to 24 atoms): 415 to 482 s each on 16 vCPUs (AMD EPYC).", "a search of the faces with the learned potential PET-MAD, 6 runs (36 to 72 atoms): 131 to 1,272 s each on 16 vCPUs (AMD EPYC, Intel Xeon).", "a film's r²SCAN+rVV10 relaxation in VASP, with steps from PET-MAD, 20 runs (36 to 72 atoms): 342 to 1,383 s each on 16 vCPUs (AMD EPYC, Intel Xeon).", "relaxations with the learned potential PET-MAD, 11 runs (36 to 72 atoms): 31 to 140 s each on 8 vCPUs (AMD EPYC, Intel Xeon).", "a film's single points in VASP, in r²SCAN+rVV10, r²SCAN, PBEsol and the LDA, with Bader's charges by critic2 (72 atoms): 1,236 s on 16 vCPUs (AMD EPYC).", "a film's one-shot HSE06 single point in VASP, after one in r²SCAN+rVV10 (72 atoms): 947 s on 16 vCPUs (Intel Xeon).", "a film's HSE06 single point in VASP, after one in r²SCAN+rVV10 (72 atoms): 4,089 s on 32 vCPUs (AMD EPYC).", "a crystal's single points in VASP, in r²SCAN+rVV10, r²SCAN, PBEsol and the LDA, with Bader's charges by critic2, 3 runs (12 to 48 atoms): 176 to 362 s each on 16 vCPUs (AMD EPYC, Intel Xeon).", "a crystal's one-shot HSE06 single point in VASP, after one in r²SCAN+rVV10, 2 runs (24 to 48 atoms): 238 to 463 s each on 16 vCPUs (AMD EPYC).", "a crystal's HSE06 single point in VASP, after one in r²SCAN+rVV10, 3 runs (12 to 48 atoms): 583 to 3,796 s each on 32 vCPUs (AMD EPYC, Intel Xeon).", "a crystal's one-shot HSE06 single point in VASP, after one in r²SCAN+rVV10 (12 atoms): 135 s on 8 vCPUs (AMD EPYC).", "a crystal's r²SCAN+rVV10 relaxation in VASP, with steps from PET-MAD, 6 runs (12 atoms): 264 to 519 s each on 8 vCPUs (AMD EPYC)."]}